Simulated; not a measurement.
{"formula": "Y2Co2Sn", "space_group": "Cmmm", "property": "plasma frequency and Fermi velocity", "method": {"name": "r²SCAN", "program": "The DFT code and BoltzTraP2 26.3.1", "known_error": "In our tests on 28 metals, its plasma frequencies missed the measured ones by 13% in the median and were mostly too high, most of all in the magnets Fe and FeSn, at 1.7 and 2.6 times the measured."}, "notes": ["BoltzTraP2 interpolated the bands from 452 irreducible k-points. The sums over the Fermi surface are at 300 K, without spin–orbit coupling. The plasma frequency is Drude's, unscreened. All electrons are taken to have one mean free path λ, which isn't calculated. Correlations that make electrons heavier are left out.", "These are the figures of the magnetic order that is given, and can change much with that order.", "The remaining notes are on the crystal's structure and ground state.", "r²SCAN puts the magnetic metals Cr, Fe and Co too low in energy beside many of their compounds, so one that has been made can seem unstable, most of all where that element is among its competing phases.", "r²SCAN can give a metal moments that are too large, or that the real one lacks, and can choose the wrong order."], "structure": {"cell": {"a": 3.807, "b": 13.777, "c": 3.987}, "sites": [["Y", "4i", 0, 0.135, 0], ["Co", "4j", 0, 0.2928, 0.5], ["Sn", "2c", 0.5, 0, 0.5]], "relaxed_in": "r²SCAN", "starting_structure": "a calculated one from the Alexandria database"}, "values": {"plasma_frequency_eV": 3.09, "rms_fermi_velocity_1e5_m_per_s": 4.69, "resistivity_times_mean_free_path_1e-16_ohm_m2": 25.5, "lowest_plasma_frequency_eV": 1.78, "highest_plasma_frequency_eV": 4.12, "resistivity_times_mean_free_path_along_best_axis_1e-16_ohm_m2": 15.6, "resistivity_times_mean_free_path_along_worst_axis_1e-16_ohm_m2": 55.8}, "ground_state": {"method": "r²SCAN", "program": "dft", "energy_above_hull_meV_per_atom": 87, "magnetic_order": "antiferromagnetic"}, "notes_on_the_results": {"notes": ["The plasma frequency is 4.12 eV along a, 2.93 along c and 1.78 along b, with a root mean square of 3.09. On their own k-mesh, these sums have 0.35 states per eV and atom at the Fermi level.", "The resistivity times λ is 15.6 × 10⁻¹⁶ Ω m² along a, 28.1 along c and 55.8 along b, with a harmonic mean of 25.5."]}, "run_times": {"this_property": ["r²SCAN single point with band energies, 5 runs (10 atoms, 540 k-points, spin-polarised): from 27 s (bands at 81 k-points) to 49 s (bands at 452 k-points) on 16 vCPUs (AMD EPYC), summing to 3.1 min.", "BoltzTraP2, band interpolation and Boltzmann transport, 3 runs (10 atoms, 12 bands): from 4 s (81 irreducible k-points) to 5 s (452 irreducible k-points) on 4 vCPUs (AMD EPYC), summing to 14 s.", "Together these used 50 vCPU-minutes."]}}